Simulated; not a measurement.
{"series": "an adatom's exchange into the top layer, as the face changes (dopant: Al; its sublattice: cation sites; crystal: GaN; cover: none)", "what_changes": "the face", "about": "These values are gathered from the members' own records, and the series may have further members that aren't given here. A pair of members is compared in the methods that have both. The methods disagree on it if two put it in opposite orders, each by more than any stated margin, and it's otherwise too close to tell if one is within that margin. Signs are counted likewise. A percentage is null where the mean size is within the margin. Agreement between methods doesn't show that they're right.", "quantities": [{"quantity": "the barrier from the lowest earlier minimum on the surface to the saddle, in eV", "methods_and_checks": ["Plane-wave PAW DFT on slabs in the DFT code, with no zero-point terms. A learned potential proposed the structures, r²SCAN+rVV10 converged them, and any other method is a single point on those. This sort of step hasn't been checked against measurements. Where 17 of our saddles' energies from the gas were set against experiments, mostly for small molecules on silicon and metals, r²SCAN+rVV10 was off by 0.38 eV on average (70% of their mean size), and too low in 16. On the same structures the error was 0.30 eV (55%) in rev-vdW-DF2, 0.28 eV (51%) in RPBE. RPBE has no dispersion term, so can put a state that dispersion binds, as it does a large adsorbed molecule, far too high. The methods' agreement is therefore also counted without it."], "members": [{"member": "(10-10)", "r²SCAN+rVV10": 1.08, "HSE06-D3(BJ)": 1.19, "rev-vdW-DF2": 1.03, "RPBE": 1.01}, {"member": "(11-20)", "note": "Its own record lists a doubt. ", "r²SCAN+rVV10": 1.29, "HSE06-D3(BJ)": 1.36, "rev-vdW-DF2": 1.21, "RPBE": 1.15}], "agreement": {"margin": 0.03, "all methods but RPBE": {"on_each_member's_sign": {"agree": 2, "disagree": 0}, "on_each_pair's_order": {"agree": 1, "disagree": 0}}, "all methods": {"on_each_member's_sign": {"agree": 2, "disagree": 0}, "on_each_pair's_order": {"agree": 1, "disagree": 0}}, "HSE06-D3(BJ) against r²SCAN+rVV10": {"on_each_member's_sign": {"agree": 2, "disagree": 0}, "on_each_pair's_order": {"agree": 1, "disagree": 0}, "mean_difference": 0.09, "mean_absolute_difference_as_percent_of_the_mean_size": 7.6, "mean_absolute_difference_in_changes_between_members_as_percent_of_their_mean_size": 19.0}, "rev-vdW-DF2 against r²SCAN+rVV10": {"on_each_member's_sign": {"agree": 2, "disagree": 0}, "on_each_pair's_order": {"agree": 1, "disagree": 0}, "mean_difference": -0.065, "mean_absolute_difference_as_percent_of_the_mean_size": 5.5, "mean_absolute_difference_in_changes_between_members_as_percent_of_their_mean_size": 14.3}, "RPBE against r²SCAN+rVV10": {"on_each_member's_sign": {"agree": 2, "disagree": 0}, "on_each_pair's_order": {"agree": 1, "disagree": 0}, "mean_difference": -0.105, "mean_absolute_difference_as_percent_of_the_mean_size": 8.9, "mean_absolute_difference_in_changes_between_members_as_percent_of_their_mean_size": 33.3}}}, {"quantity": "the largest rise on the whole way from the reactants to the products, any desorption included, in eV", "methods_and_checks": ["Plane-wave PAW DFT on slabs in the DFT code, with no zero-point terms. A learned potential proposed the structures, r²SCAN+rVV10 converged them, and any other method is a single point on those. This sort of step hasn't been checked against measurements. Where 17 of our saddles' energies from the gas were set against experiments, mostly for small molecules on silicon and metals, r²SCAN+rVV10 was off by 0.38 eV on average (70% of their mean size), and too low in 16. On the same structures the error was 0.30 eV (55%) in rev-vdW-DF2, 0.28 eV (51%) in RPBE. RPBE has no dispersion term, so can put a state that dispersion binds, as it does a large adsorbed molecule, far too high. The methods' agreement is therefore also counted without it."], "members": [{"member": "(10-10)", "r²SCAN+rVV10": 1.08, "HSE06-D3(BJ)": 1.19, "rev-vdW-DF2": 1.03, "RPBE": 1.01}, {"member": "(11-20)", "note": "Its own record lists a doubt. ", "r²SCAN+rVV10": 1.29, "HSE06-D3(BJ)": 1.36, "rev-vdW-DF2": 1.21, "RPBE": 1.15}], "agreement": {"margin": 0.03, "all methods but RPBE": {"on_each_member's_sign": {"agree": 2, "disagree": 0}, "on_each_pair's_order": {"agree": 1, "disagree": 0}}, "all methods": {"on_each_member's_sign": {"agree": 2, "disagree": 0}, "on_each_pair's_order": {"agree": 1, "disagree": 0}}, "HSE06-D3(BJ) against r²SCAN+rVV10": {"on_each_member's_sign": {"agree": 2, "disagree": 0}, "on_each_pair's_order": {"agree": 1, "disagree": 0}, "mean_difference": 0.09, "mean_absolute_difference_as_percent_of_the_mean_size": 7.6, "mean_absolute_difference_in_changes_between_members_as_percent_of_their_mean_size": 19.0}, "rev-vdW-DF2 against r²SCAN+rVV10": {"on_each_member's_sign": {"agree": 2, "disagree": 0}, "on_each_pair's_order": {"agree": 1, "disagree": 0}, "mean_difference": -0.065, "mean_absolute_difference_as_percent_of_the_mean_size": 5.5, "mean_absolute_difference_in_changes_between_members_as_percent_of_their_mean_size": 14.3}, "RPBE against r²SCAN+rVV10": {"on_each_member's_sign": {"agree": 2, "disagree": 0}, "on_each_pair's_order": {"agree": 1, "disagree": 0}, "mean_difference": -0.105, "mean_absolute_difference_as_percent_of_the_mean_size": 8.9, "mean_absolute_difference_in_changes_between_members_as_percent_of_their_mean_size": 33.3}}}, {"quantity": "the reaction energy, in eV", "methods_and_checks": ["Plane-wave PAW DFT on slabs in the DFT code, with no zero-point terms. A learned potential proposed the structures, r²SCAN+rVV10 converged them, and any other method is a single point on those. This sort of step hasn't been checked against measurements. Where 17 of our saddles' energies from the gas were set against experiments, mostly for small molecules on silicon and metals, r²SCAN+rVV10 was off by 0.38 eV on average (70% of their mean size), and too low in 16. On the same structures the error was 0.30 eV (55%) in rev-vdW-DF2, 0.28 eV (51%) in RPBE. RPBE has no dispersion term, so can put a state that dispersion binds, as it does a large adsorbed molecule, far too high. The methods' agreement is therefore also counted without it."], "members": [{"member": "(10-10)", "r²SCAN+rVV10": -1.68, "HSE06-D3(BJ)": -1.67, "rev-vdW-DF2": -1.73, "RPBE": -1.74}, {"member": "(11-20)", "note": "Its own record lists a doubt. ", "r²SCAN+rVV10": -1.72, "HSE06-D3(BJ)": -1.68, "rev-vdW-DF2": -1.72, "RPBE": -1.7}], "agreement": {"margin": 0.03, "all methods but RPBE": {"on_each_member's_sign": {"agree": 2, "disagree": 0}, "on_each_pair's_order": {"agree": 0, "disagree": 0, "too_close_to_tell": 1}}, "all methods": {"on_each_member's_sign": {"agree": 2, "disagree": 0}, "on_each_pair's_order": {"agree": 0, "disagree": 1}}, "HSE06-D3(BJ) against r²SCAN+rVV10": {"on_each_member's_sign": {"agree": 2, "disagree": 0}, "on_each_pair's_order": {"agree": 0, "disagree": 0, "too_close_to_tell": 1}, "mean_difference": 0.025, "mean_absolute_difference_as_percent_of_the_mean_size": 1.5, "mean_absolute_difference_in_changes_between_members_as_percent_of_their_mean_size": 75.0}, "rev-vdW-DF2 against r²SCAN+rVV10": {"on_each_member's_sign": {"agree": 2, "disagree": 0}, "on_each_pair's_order": {"agree": 0, "disagree": 0, "too_close_to_tell": 1}, "mean_difference": -0.025, "mean_absolute_difference_as_percent_of_the_mean_size": 1.5, "mean_absolute_difference_in_changes_between_members_as_percent_of_their_mean_size": 125.0}, "RPBE against r²SCAN+rVV10": {"on_each_member's_sign": {"agree": 2, "disagree": 0}, "on_each_pair's_order": {"agree": 0, "disagree": 1}, "mean_difference": -0.02, "mean_absolute_difference_as_percent_of_the_mean_size": 2.4, "mean_absolute_difference_in_changes_between_members_as_percent_of_their_mean_size": 200.0}}}]}